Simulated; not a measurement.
{"formula": "Sr2Cu3O5", "space_group": "Cmmm", "property": "core-level shift in X-ray photoemission", "of": {"line": "Cu 2p", "reference": "copper, in space group 225"}, "method": {"name": "r²SCAN without spin–orbit coupling, with a core electron lifted to the lowest empty level on one atom in a supercell of 80 atoms, and the valence electrons relaxed (ΔSCF). Our own script subtracts the reference crystal's result", "program": "VASP 6.6.1, with our DFT code and pydefect 0.10.1 for a charged supercell's images", "known_error": "Our only tests on magnets were ten lines of Fe, Co, Ni, NiO, Co₃Sn₂S₂, CuBi₂O₄ and VN (to which r²SCAN gives moments), of which divalent Cu's lay 1.9 eV below the measured one with the electron lifted as here, and the others from 0.7 below to 0.4 above, while in ionic oxides without moments most lines were about 1 eV too high."}, "notes": ["Counted from the valence band's top, as the known error's measurements of such crystals are too, a shift tells as much of that top as of the atom's charge. Counted from the Fermi level, as most spectra are, the line would lie higher by up to that top's real distance from the conduction band. The top is r²SCAN's, whose error differs between kinds of state, so a small shift between two crystals with unlike tops may be the functional's.", "The sites of Cu are numbered as the structure lists them, and a value without a site is the mean over its atoms.", "A positive shift is a higher binding energy than the reference's. The initial-state part is from the level's depth in the ground state, and the screening part is positive where the hole is screened less well than in the reference. Satellites, vibrations and surfaces are left out.", "The reference was calculated at its measured structure.", "The remaining notes are on the crystal's structure and ground state.", "r²SCAN can choose the wrong magnetic order, or give one to a crystal that really has none."], "caution": "Some of these results are doubtful; see the notes after them.", "structure": {"cell": {"a": 3.916, "b": 19.346, "c": 3.473}, "sites": [["Sr", "4i", 0, 0.1017, 0], ["Cu", "2c", 0.5, 0, 0.5], ["Cu", "4j", 0, 0.3009, 0.5], ["O", "2d", 0, 0, 0.5], ["O", "4j", 0, 0.203, 0.5], ["O", "4j", 0, 0.3998, 0.5]], "relaxed_in": "r²SCAN", "starting_structure": "a calculated one from the Materials Project"}, "values": {"binding_energy_from_the_valence_band_top_eV": 931.63, "binding_energy_shift_eV": -1.07, "initial_state_part_eV": 0.07, "screening_part_eV": -1.14, "binding_energy_from_the_valence_band_top_by_site_eV": {"Cu1": 931.68, "Cu2": 931.6}, "binding_energy_shift_by_site_eV": {"Cu1": -1.02, "Cu2": -1.1}, "initial_state_part_by_site_eV": {"Cu1": 0.2, "Cu2": 0.0}, "screening_part_by_site_eV": {"Cu1": -1.22, "Cu2": -1.1}, "counted_from": "the valence band's top", "reference_counted_from": "the Fermi level"}, "ground_state": {"method": "r²SCAN", "program": "our DFT code", "energy_above_hull_meV_per_atom": 7, "magnetic_order": "antiferromagnetic"}, "notes_on_the_results": {"notes": ["Divalent Cu's line probably comes out about 2 eV too low, so even the shift's sign may be wrong.", "The spins were started in the crystal's antiferromagnetic order. The reference, copper, is calculated with no moments allowed, so any shift includes what the moments themselves do. The calculated moment on Cu, if it is real, would split the line into a multiplet. That is left out, since the level is averaged over both spins, so a spectrum's tallest peak may lie elsewhere. The hole changes its atom's valence moment from 0.5 to 0.0 μB at Cu1 and from 0.5 to 0.0 μB at Cu2. A real line then has satellites, and this is the energy of its best screened part.", "In r²SCAN, whose gaps are usually too narrow, the hole at Cu1 and Cu2 pulls an empty level down to the valence band, and electrons fall into it. That makes the energy less sure than usual. With the core electron taken out, the supercell's charge then spreads through that band, and a point charge's correction for its periodic images doesn't apply. So the energy is a neutral supercell's, in which the core electron stays, and which has no such correction. That stands for photoemission with the lowered level filled, since taking an electron from the valence band's top, far from the hole, costs nothing on this scale. If a real hole pulls such a level down too, its line has satellites, and this is the energy of its best screened part.", "The level's depth is from the crystal's own cell, and the screening part from two runs of the supercell with the same settings, with the hole and without. There the hole's atom is a species of its own, and the others may have softer PAW files. The neutral supercell was run beside a charged one, and is taken since its energy is lower than that one's with the correction. Its valence band's top is placed by a further run of the crystal's own cell, with the other atoms' PAW files.", "The remaining notes are on the crystal's structure and ground state.", "Learned potentials relaxed some other structures of this formula and put them higher, and DFT didn't calculate them, so one may still be lower.", "Without a U, the gap in r²SCAN of a compound with moments on an open d shell can be several times too narrow."]}, "run_times": {"this_property": ["Our DFT code, PBEsol+U DFPT permittivity and Born charges with their ground state (20 atoms, 120 k-points, further k-points of its own for the field's response, spin-polarised): 2.0 min on 16 vCPUs (AMD EPYC).", "pydefect, image-charge correction: 2 s on 4 vCPUs (AMD EPYC).", "Its runs, timed or not, include those on its reference."]}}